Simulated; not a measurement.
{"material": "amorphous SiO₂/largely crystalline HfO₂ with an oxide layer of 50% C and 50% Ta", "family": "dipole layers between amorphous silica and largely crystalline hafnia", "design": {"dopant": "Ta", "codopant": "C", "share": 50}, "added_cations_1e14_per_cm2": {"C": 3.63, "Ta": 3.63}, "method": "Learned potentials made this structure. NEP89 quenched the two films, and PET-MAD relaxed them, and then, with every mass set to 25 u, melted the middle of the stack at 5000 K, held it at 3200 K for 4.5 ps, cooled it to 1400 K in 9 ps and then to 100 K, and relaxed it. r²SCAN at 500 eV (PAW, Γ point, dipole correction) then relaxed it for up to 12 steps, towards 0.12 eV/Å. Atoms tagged 0 stayed where the potentials put them, and those tagged 2 moved as one body. The undoped stacks' and crystalline oxides' values were calculated beforehand in the DFT code, with the same PAW files. A threshold shift is the vacuum step of a blank, which is the same stack with a layer of HfO₂, less this stack's. In trials with C alone, no chain of bonds joined the silica to the hafnia in 12 of 16 cells. The shift of such a cell is that of two separate faces with the oxide between them, and not of a bonded gate stack. About half of the carbon was free CO₂.", "check_against_measurements": "This method missed its check: for six elements, differences between mean shifts were 0.32 V off, where 0.25 was allowed and predicting no change gives 0.44. That supports a large change's direction, and not its size. The other quantities are unchecked.", "limits": "There is no silicon channel, gate metal or fixed charge, and the layer was put at the interface by hand. The potentials have no explicit long-range electrostatics. PET-MAD's energies favour large dipoles more than r²SCAN's do, so it probably exaggerates differences between layers. The slab's free faces can set its gap. The melt's height is fixed by an assumed volume for each oxide, which the added thickness mostly repeats.", "note": "This is one small glass. Its step scatters from glass to glass by 0.6 to 1.2 V, depending on the layer, so only the mean of many is a prediction. A state's shares are as the DFT code divides it among the atoms, and another division would give other shares.", "zero_of_the_shifts": "The blank only adds HfO₂ to HfO₂, which should shift nothing, yet its vacuum step lies 0.26 ± 0.05 V from that of the stack with no layer, for an unknown cause. So the zero of these shifts is unsure by about that much, and those from the blank were mostly more negative than the measured ones.", "threshold_shift_of_all_cells_V": {"mean": -0.28, "standard_error": 0.088, "cells": 122, "mean_from_the_stack_with_no_layer": -0.017}, "r2SCAN": {"vacuum_step_hafnia_less_silica_eV": -0.477, "slab_gap_eV": 3.761, "highest_filled_state_shares": {"O": 0.95, "Si": 0.0, "Hf": 0.05, "C": 0.0, "Ta": 0.0}, "lowest_empty_state_shares": {"O": 0.37, "Si": 0.0, "Hf": 0.26, "C": 0.0, "Ta": 0.37}, "threshold_shift_V": -1.146, "largest_force_left_eV_per_angstrom": 0.079, "dopants": {"C": {"effective_coordination_number": 2.14, "oxygen_bond_angstrom": 1.186, "share_of_its_oxygens_on_Si": 0.22, "share_of_its_oxygens_on_Hf": 0.11}, "Ta": {"effective_coordination_number": 4.93, "oxygen_bond_angstrom": 1.931, "share_of_its_oxygens_on_Si": 0.12, "share_of_its_oxygens_on_Hf": 0.76}}, "Si_O_Si_bridges": 46, "oxygens_on_one_Si": 4, "O_O_bonds": 0}, "structure_from_the_learned_potentials": {"cell_angstrom": [10.5, 10.5, 30.0], "elements": "O Si O Si O O O Si Si Si Si O O O O O O O Si O O O O O O O O Si Si O O O Si Si Si Si O O O O O Si O Si Si O O Si O O O Si Si Si O O Si O O O O O O O O O O Si Si O O Si O O O O Hf O Hf O Hf O O O O O O O Hf O O O O Hf O Hf Hf Hf Hf Hf O O O O O O O O Hf Hf O O O O O O O O Hf Hf O O Hf O Hf O O Hf O Hf O Hf O O Hf O Hf O Hf Hf O Hf O O O C O O O O C O O O O O O O Ta Ta O Ta C Ta C O O O O O", "tags": "11100011011101111000110011011101001011001111000111100000000100000100000112211211111112122112122122112222121111211122211212222222211211212212112211111111111111111111111111", "positions_angstrom": [[8.189, 5.141, 11.999], [2.232, 2.742, 13.661], [6.193, 2.57, 9.501], [8.991, 2.382, 6.361], [5.299, 9.043, 7.26], [9.316, 6.219, 5.275], [1.987, 1.264, 13.044], [8.759, 0.82, 11.566], [4.609, 7.704, 7.843], [2.058, 4.807, 11.416], [5.315, 2.466, 10.846], [1.925, 0.419, 10.519], [9.418, 9.768, 7.623], [10.252, 1.34, 11.857], [7.098, 5.278, 9.687], [2.955, 6.202, 11.357], [4.364, 5.167, 9.494], [3.86, 3.095, 8.149], [1.38, 1.75, 6.72], [6.755, 5.609, 5.268], [2.737, 3.766, 12.481], [4.483, 7.696, 9.487], [10.026, 8.776, 5.274], [5.055, 3.831, 6.009], [5.83, 3.794, 11.647], [8.425, 1.332, 10.09], [8.08, 2.36, 7.715], [4.358, 6.434, 10.517], [9.633, 5.736, 11.461], [9.699, 7.265, 12.002], [10.437, 7.407, 7.473], [7.571, 4.142, 18.583], [5.292, 5.45, 5.941], [2.692, 6.386, 6.292], [2.856, 1.165, 9.436], [8.342, 5.941, 8.901], [5.649, 6.341, 11.511], [9.641, 5.665, 9.833], [0.071, 2.704, 6.634], [8.96, 0.892, 5.657], [2.026, 4.237, 9.871], [1.146, 0.5, 11.913], [0.52, 5.032, 11.898], [10.011, 8.736, 11.451], [9.948, 10.167, 6.124], [8.339, 5.241, 7.46], [8.464, 3.611, 5.442], [7.368, 1.639, 8.934], [8.709, 9.699, 11.641], [0.745, 9.449, 12.248], [3.667, 0.042, 16.578], [4.161, 2.634, 6.626], [5.199, 0.071, 7.775], [8.218, 5.172, 5.841], [0.951, 0.298, 6.122], [2.693, 2.35, 5.955], [10.4, 7.28, 5.842], [2.547, 5.174, 7.385], [3.906, 0.121, 8.754], [10.361, 8.677, 9.862], [8.208, 7.57, 8.742], [5.4, 6.366, 7.308], [3.919, 6.022, 5.258], [6.625, 0.3, 8.483], [1.715, 1.569, 8.284], [3.776, 2.145, 10.439], [4.995, 1.237, 6.649], [9.597, 8.398, 8.473], [3.162, 4.442, 8.713], [3.12, 7.67, 7.186], [1.366, 6.71, 5.44], [6.715, 5.115, 11.254], [0.956, 3.558, 14.29], [1.837, 9.736, 24.738], [1.838, 6.238, 24.742], [5.295, 0.83, 19.0], [3.756, 4.74, 20.66], [1.835, 2.735, 24.738], [4.241, 9.053, 17.739], [7.426, 1.836, 17.465], [4.025, 1.192, 20.537], [3.397, 9.186, 19.672], [10.174, 1.647, 18.718], [4.662, 4.498, 18.899], [8.924, 9.654, 19.123], [4.242, 4.488, 22.728], [1.271, 7.639, 18.654], [9.491, 4.493, 22.727], [2.987, 7.986, 24.314], [2.815, 4.961, 16.092], [2.82, 2.892, 20.873], [9.495, 7.986, 22.729], [10.12, 4.175, 19.02], [2.984, 0.986, 24.311], [6.762, 0.988, 22.925], [1.298, 2.896, 19.451], [0.401, 9.736, 23.209], [5.652, 6.237, 23.213], [1.756, 8.154, 20.432], [4.918, 7.824, 20.668], [9.488, 0.992, 22.726], [1.517, 4.488, 22.924], [9.528, 9.74, 24.677], [9.526, 2.74, 24.678], [5.478, 5.998, 21.177], [9.53, 6.238, 24.684], [7.48, 7.11, 14.059], [3.087, 6.718, 20.821], [9.004, 8.222, 20.588], [6.955, 10.211, 19.587], [6.766, 4.489, 22.922], [8.111, 9.865, 21.354], [2.779, 1.48, 18.817], [7.728, 1.599, 19.972], [4.238, 0.987, 22.728], [7.089, 6.237, 24.741], [4.279, 9.738, 24.686], [0.359, 9.603, 21.021], [7.022, 7.178, 18.082], [8.233, 0.988, 24.31], [4.969, 7.145, 18.751], [4.279, 6.235, 24.682], [8.238, 7.987, 24.312], [1.522, 7.987, 22.922], [2.984, 4.485, 24.312], [7.085, 2.74, 24.739], [6.769, 7.986, 22.924], [5.648, 2.739, 23.212], [7.088, 9.736, 24.739], [6.081, 2.844, 18.797], [6.306, 9.079, 17.784], [5.65, 9.736, 23.213], [6.993, 7.95, 20.054], [5.43, 9.847, 21.077], [0.399, 2.738, 23.209], [1.954, 4.9, 19.372], [8.236, 4.488, 24.312], [1.513, 0.987, 22.922], [9.488, 0.832, 20.564], [0.401, 6.238, 23.212], [5.326, 2.722, 20.834], [4.262, 5.77, 17.254], [4.244, 7.993, 22.731], [4.275, 2.737, 24.681], [4.826, 2.756, 17.125], [10.343, 10.45, 15.342], [5.713, 1.19, 11.815], [7.768, 1.438, 12.713], [8.266, 7.615, 16.179], [3.754, 7.972, 13.741], [7.864, 7.359, 15.109], [1.618, 2.92, 17.223], [8.949, 6.822, 18.862], [9.674, 3.507, 16.336], [0.753, 0.432, 15.875], [6.128, 5.994, 16.754], [3.136, 2.4, 14.97], [3.625, 7.59, 16.685], [0.231, 5.985, 18.84], [1.043, 4.284, 16.045], [0.235, 2.393, 21.087], [3.305, 1.841, 16.81], [6.464, 1.166, 12.946], [8.883, 2.889, 17.895], [2.724, 7.504, 13.973], [9.437, 9.974, 14.802], [6.028, 0.925, 14.021], [0.189, 6.75, 20.83], [1.683, 7.027, 14.181], [0.334, 5.821, 16.926]]}, "structure_after_r2SCAN": {"cell_angstrom": [10.5, 10.5, 30.0], "elements": "O Si O Si O O O Si Si Si Si O O O O O O O Si O O O O O O O O Si Si O O O Si Si Si Si O O O O O Si O Si Si O O Si O O O Si Si Si O O Si O O O O O O O O O O Si Si O O Si O O O O Hf O Hf O Hf O O O O O O O Hf O O O O Hf O Hf Hf Hf Hf Hf O O O O O O O O Hf Hf O O O O O O O O Hf Hf O O Hf O Hf O O Hf O Hf O Hf O O Hf O Hf O Hf Hf O Hf O O O C O O O O C O O O O O O O Ta Ta O Ta C Ta C O O O O O", "tags": "11100011011101111000110011011101001011001111000111100000000100000100000112211211111112122112122122112222121111211122211212222222211211212212112211111111111111111111111111", "positions_angstrom": [[8.175, 5.218, 12.011], [2.242, 2.854, 13.689], [6.19, 2.587, 9.483], [8.991, 2.382, 6.361], [5.299, 9.043, 7.26], [9.316, 6.219, 5.275], [1.934, 1.357, 13.111], [8.764, 0.844, 11.57], [4.609, 7.704, 7.843], [2.044, 4.829, 11.397], [5.324, 2.495, 10.84], [1.942, 0.482, 10.561], [9.418, 9.768, 7.623], [10.252, 1.382, 11.837], [7.09, 5.303, 9.691], [2.924, 6.234, 11.326], [4.358, 5.175, 9.494], [3.86, 3.095, 8.149], [1.38, 1.75, 6.72], [6.755, 5.609, 5.268], [2.752, 3.796, 12.438], [4.48, 7.705, 9.479], [10.026, 8.776, 5.274], [5.055, 3.831, 6.009], [5.842, 3.821, 11.637], [8.412, 1.347, 10.096], [8.08, 2.36, 7.715], [4.338, 6.449, 10.512], [9.632, 5.773, 11.465], [9.739, 7.302, 11.994], [10.437, 7.407, 7.473], [7.698, 4.415, 18.553], [5.292, 5.45, 5.941], [2.692, 6.386, 6.292], [2.864, 1.178, 9.443], [8.342, 5.941, 8.901], [5.624, 6.364, 11.506], [9.636, 5.678, 9.836], [0.071, 2.704, 6.634], [8.96, 0.892, 5.657], [2.016, 4.243, 9.856], [1.154, 0.567, 11.953], [0.511, 5.046, 11.882], [10.038, 8.777, 11.447], [9.948, 10.167, 6.124], [8.339, 5.241, 7.46], [8.464, 3.611, 5.442], [7.362, 1.644, 8.935], [8.728, 9.724, 11.636], [0.76, 9.501, 12.248], [3.784, 0.311, 16.576], [4.161, 2.634, 6.626], [5.199, 0.071, 7.775], [8.218, 5.172, 5.841], [0.951, 0.298, 6.122], [2.693, 2.35, 5.955], [10.4, 7.28, 5.842], [2.547, 5.174, 7.385], [3.906, 0.121, 8.754], [10.37, 8.693, 9.852], [8.208, 7.57, 8.742], [5.4, 6.366, 7.308], [3.919, 6.022, 5.258], [6.625, 0.3, 8.483], [1.715, 1.569, 8.284], [3.792, 2.168, 10.424], [4.995, 1.237, 6.649], [9.597, 8.398, 8.473], [3.162, 4.442, 8.713], [3.12, 7.67, 7.186], [1.366, 6.71, 5.44], [6.708, 5.156, 11.26], [1.009, 3.735, 14.292], [1.977, 10.036, 24.72], [1.978, 6.538, 24.724], [5.437, 1.147, 18.98], [3.885, 5.036, 20.653], [1.975, 3.035, 24.72], [4.359, 9.304, 17.696], [7.544, 2.098, 17.443], [4.18, 1.484, 20.533], [3.526, 9.472, 19.646], [10.337, 1.906, 18.716], [4.784, 4.8, 18.876], [9.054, 9.932, 19.104], [4.382, 4.788, 22.711], [1.416, 7.885, 18.626], [9.631, 4.793, 22.709], [3.128, 8.286, 24.296], [2.935, 5.206, 16.072], [2.966, 3.173, 20.864], [9.635, 8.286, 22.711], [10.236, 4.442, 19.023], [3.124, 1.286, 24.293], [6.902, 1.288, 22.907], [1.436, 3.186, 19.452], [0.542, 10.036, 23.191], [5.792, 6.537, 23.195], [1.882, 8.44, 20.393], [5.041, 8.124, 20.649], [9.628, 1.292, 22.708], [1.657, 4.788, 22.906], [9.668, 10.04, 24.659], [9.666, 3.04, 24.66], [5.606, 6.299, 21.151], [9.67, 6.538, 24.666], [7.494, 7.798, 14.033], [3.212, 7.015, 20.809], [9.11, 8.507, 20.582], [7.095, 10.517, 19.546], [6.906, 4.789, 22.905], [8.237, 10.161, 21.327], [2.922, 1.765, 18.808], [7.892, 1.901, 19.941], [4.378, 1.287, 22.71], [7.229, 6.537, 24.723], [4.419, 10.038, 24.668], [0.491, 9.896, 21.0], [7.144, 7.452, 18.08], [8.373, 1.288, 24.292], [5.069, 7.423, 18.72], [4.419, 6.535, 24.664], [8.378, 8.287, 24.295], [1.662, 8.287, 22.904], [3.124, 4.785, 24.294], [7.226, 3.04, 24.722], [6.909, 8.286, 22.906], [5.788, 3.039, 23.194], [7.228, 10.036, 24.721], [6.196, 3.157, 18.77], [6.421, 9.355, 17.767], [5.79, 10.036, 23.195], [7.106, 8.246, 20.031], [5.561, 10.155, 21.046], [0.539, 3.038, 23.191], [2.069, 5.188, 19.385], [8.376, 4.788, 24.294], [1.653, 1.287, 22.904], [9.636, 1.115, 20.561], [0.541, 6.538, 23.195], [5.469, 3.026, 20.809], [4.406, 6.051, 17.205], [4.384, 8.293, 22.713], [4.416, 3.037, 24.663], [4.947, 3.067, 17.075], [10.47, 10.704, 15.457], [5.745, 1.226, 11.8], [7.785, 1.456, 12.724], [8.371, 8.013, 16.173], [3.427, 8.347, 13.567], [7.915, 7.898, 15.095], [1.756, 3.2, 17.231], [9.065, 7.104, 18.842], [9.815, 3.725, 16.364], [0.84, 0.611, 16.106], [6.273, 6.291, 16.714], [3.194, 2.574, 14.96], [3.779, 7.859, 16.594], [0.342, 6.248, 18.839], [1.163, 4.534, 16.031], [0.372, 2.687, 21.076], [3.436, 2.108, 16.839], [6.474, 1.231, 12.948], [9.009, 3.122, 17.916], [2.512, 7.719, 13.894], [9.608, 10.297, 14.794], [6.012, 1.046, 14.023], [0.312, 7.041, 20.798], [1.579, 7.087, 14.19], [0.445, 6.052, 16.922]]}, "run_times": ["melt and quench of 2 cells with the learned potential PET-MAD, 64 runs (170 atoms): 2,721 to 7,234 s each on 4 vCPUs (AMD EPYC, Intel Xeon).", "r²SCAN relaxation, 125 runs (170 atoms): 143 to 1,451 s each on 16 vCPUs (AMD EPYC, Intel Xeon).", "HSE06 single point, 4 runs (170 atoms): 526 to 774 s each on 16 vCPUs (AMD EPYC, Intel Xeon)."]}